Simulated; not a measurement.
{"formula": "KGdGe2O6", "space_group": "C2/c", "property": "Mössbauer parameters", "of": {"nucleus": "155Gd"}, "method": {"name": "r²SCAN", "program": "dft", "known_error": "In our tests its isomer shifts missed 17 measured ones by 0.02 mm/s on average, of a range of 0.7."}, "notes": ["The parameters are for atoms at rest. Velocities are for the γ ray of 86.5 keV. The coupling is eQVzz, for the ground level's tabulated quadrupole moment Q of +1270 mb (Stone, IAEA, INDC(NDS)-0833, 2021).", "The isomer shift is against a source in SmPd₃, from the density at the nucleus by a straight line that is fitted to the measured shifts of 17 sites. Thirteen of those sites are in closely related silicides, and none is in an oxide. In our tests on three metals, Vzz was 0.4 to 1.6 times the measured one.", "Spin–orbit coupling is left out, which can move the gradients at and beside Gd. In our tests it moved some heavy elements' by next to nothing, and Bi's in Bi₂Se₃ by over half.", "The gradients are those of the magnetic state, whose order, uneven filling of the orbitals or slight distortion can give a site a gradient or an asymmetry that the structure's symmetry forbids.", "The remaining notes are on the crystal's structure and ground state.", "The gap in r²SCAN is typically 20 to 30% too narrow, by our tests.", "r²SCAN can choose the wrong magnetic order, or give one to a crystal that really has none."], "values": {"sites": {"Gd": {"isomer_shift_mm_per_s": 0.5, "quadrupole_coupling_mm_per_s": 6.43, "Vzz_1e21_V_per_m2": 14.6, "asymmetry": 0.15, "Vzz_axis": "at 62° to its shortest bond (to O)"}}}, "structure": {"cell": {"a": 10.643, "b": 10.02, "c": 5.675, "beta": 103.46}, "sites": [["K", "4e", 0, 0.1777, 0.25], ["Gd", "4e", 0, 0.6123, 0.25], ["Ge", "8f", 0.2171, 0.0855, 0.7794], ["O", "8f", 0.1148, 0.4271, 0.142], ["O", "8f", 0.1541, 0.0166, 0.0188], ["O", "8f", 0.1486, 0.2401, 0.7117]], "relaxed_in": "r²SCAN", "starting_structure": "a calculated one from the Open Quantum Materials Database"}, "ground_state": {"method": "r²SCAN", "program": "dft", "energy_above_hull_meV_per_atom": 4, "magnetic_order": "antiferromagnetic"}, "notes_on_the_results": {"notes": ["No hyperfine field is given, since in our tests at Eu and Gd its contact part was 3 to 8 times the whole measured field."]}, "run_times": {"this_property": ["r²SCAN single point with electric field gradients (20 atoms, 144 k-points, spin-polarised): 64 s on 16 vCPUs (Intel Xeon)."]}}